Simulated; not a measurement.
{"material": "Ti₃SiC₂ on c-BN(110)", "family": "contacts to nitride semiconductors", "design": {"semiconductor": "c-BN", "face": "(110)", "contact": "Ti3SiC2"}, "name": "Ti₃SiC₂ on c-BN(110)", "semiconductor": "c-BN", "semiconductor_face": "(110)", "contact": "Ti3SiC2", "contact_structure": "MAX phase", "contact_space_group": "P6_3/mmc", "spin": "none, so any magnetic order is left out", "terminating_element": null, "segregated_element": null, "method": "Periodic cells of alternating semiconductor and contact, each with two interfaces and its own orientation of the contact, which takes the strain. The learned potential PET-MAD chose each cell's endings and arrangement. Our DFT code then relaxed all but the semiconductor's middle in r²SCAN (PAW, 480 eV). A barrier joins r²SCAN's Fermi level to the bulk's HSE06 band edges through the electrostatic potential in that middle, with spin–orbit coupling in the valence edge. It and the interface energy are means of the cell's two interfaces. The interface energy is against the bulk semiconductor and the strained contact, whose strain energy is the learned potential's, at the chemical potentials given, which are in the middle of any range that is left free, and against the pure element for any added atoms. That with no reservoir has each cell at the potentials that favour it least, of those that the two crystals allow. A relaxation has settled once its forces are under 0.12 eV/Å and the next step promises under 0.03 eV, or once they are under 0.35 eV/Å and two steps have gained under 0.03 eV.", "check_against_measurements": {"summary": "This method failed its comparison with measurements on such contacts. Against published electron barriers of 13 contacts on GaN and AlN, it was 1.16 eV off (root mean square), though studies of n-type and p-type layers differ by more than that among themselves. Within one study, the difference between two contacts was 1.00 eV off, which is worse than the 0.42 eV of predicting none. AlGaN₂, BN, most compounds and interface energies are unchecked. That comparison came before the search was made to favour stoichiometric faces, and a rerun of most of its cases was still worse than predicting none. The calculated gaps of GaN and AlN are 3.15 and 5.61 eV, against a measured 3.43 (Liu et al., MRS Proceedings) and 6.02 (Physical Review B 82, 075208, 2010). So these values are this method's, and aren't known to be a real contact's.", "properties": {}}, "notes": ["with one cell, the barrier is that of the arrangement found, and another search could give a different one", "every interface is clean and at 0 K; the search lets the outer 3 to 4 Å of each crystal mix, which for a reactive metal can take up most or all of the contact, as that may be only 11 Å thick", "the search is short and can miss the lowest arrangement, and the barriers have no image lowering or band bending", "the k-mesh is shifted to leave out the zone's centre, so states at a band's very edge aren't sampled; a negative barrier means that the Fermi level lies in the band, and its size is rough", "VASP supplied the band edges' small steps from the k-mesh to the true extrema, and the spin–orbit shift", "in choosing the cells, any more or less N than a stoichiometric face has was priced at whichever end of the semiconductor's range of chemical potentials favours it least"], "electron_barrier_eV": 3.35, "hole_barrier_eV": 2.43, "hse06_band_gap_eV": 5.78, "interface_energy_J_per_m2": 1.21, "interface_energy_with_no_reservoir_J_per_m2": 3.18, "values_are": "means over the cells", "cells_without_a_result": 0, "barrier_standard_error_eV": 0.27, "barrier_standard_error_is": "from the 0.27 eV by which such a contact's cells usually scatter", "chemical_potentials_against_the_elements_eV": {"B": -1.32, "N": -1.32, "Ti": -0.65, "Si": -1.95, "C": -0.97}, "cells": [{"contact_face": "(0001)", "contact_strains_percent": [1.0, -3.8], "area_angstrom2": 55.4, "formula": "C42B96N96Si14Ti63", "electron_barrier_eV": 3.35, "hole_barrier_eV": 2.43, "interface_energy_J_per_m2": 1.21, "k_mesh": [6, 4, 1], "largest_force_eV_per_angstrom": 0.325, "relaxation_settled": true, "thickest_mixed_layer_angstrom": 0.0, "contact_atoms": 119, "contact_atoms_over_3.6_angstrom_from_the_semiconductors": 91, "structure_from_the_learned_potential": {"lattice_angstrom": [[-5.11, 0.0, 0.0], [-2.555, -10.84, 0.0], [0.495, 0.3, 45.657]], "species": ["Ti", "Ti", "Ti", "Ti", "Ti", "Ti", "Ti", "C", "C", "C", "C", "C", "C", "C", "Ti", "Ti", "Ti", "Ti", "Ti", "Ti", "Ti", "N", "N", "N", "B", "N", "B", "B", "B", "N", "B", "N", "B", "N", "B", "N", "B", "B", "B", "N", "N", "N", "N", "B", "B", "N", "N", "N", "B", "N", "N", "B", "B", "B", "B", "N", "B", "B", "B", "B", "B", "B", "B", "N", "N", "N", "N", "N", "N", "B", "N", "B", "B", "B", "B", "N", "B", "N", "N", "N", "N", "N", "N", "N", "N", "N", "N", "B", "B", "B", "B", "B", "B", "N", "N", "N", "N", "N", "N", "B", "B", "B", "B", "B", "B", "N", "N", "N", "N", "N", "N", "B", "B", "B", "B", "B", "B", "N", "N", "N", "N", "N", "N", "B", "B", "B", "B", "B", "B", "N", "N", "N", "N", "N", "N", "B", "B", "B", "B", "B", "B", "N", "N", "N", "N", "N", "N", "B", "B", "B", "B", "B", "B", "N", "N", "N", "B", "N", "B", "N", "B", "B", "B", "B", "N", "N", "N", "B", "B", "N", "N", "N", "N", "B", "B", "B", "B", "N", "B", "B", "B", "B", "N", "N", "B", "N", "N", "B", "N", "B", "B", "N", "N", "N", "B", "N", "B", "N", "B", "B", "N", "N", "B", "B", "B", "N", "B", "B", "N", "B", "N", "N", "N", "Ti", "Ti", "Ti", "Ti", "Ti", "Ti", "Ti", "C", "C", "C", "C", "C", "C", "C", "Ti", "Ti", "Ti", "Ti", "Ti", "Ti", "Ti", "C", "C", "C", "C", "C", "C", "C", "Ti", "Ti", "Ti", "Ti", "Ti", "Ti", "Ti", "Si", "Si", "Si", "Si", "Si", "Si", "Si", "Ti", "Ti", "Ti", "Ti", "Ti", "Ti", "Ti", "C", "C", "C", "C", "C", "C", "C", "Ti", "Ti", "Ti", "Ti", "Ti", "Ti", "Ti", "C", "C", "C", "C", "C", "C", "C", "Ti", "Ti", "Ti", "Ti", "Ti", "Ti", "Ti", "Si", "Si", "Si", "Si", "Si", "Si", "Si", "Ti", "Ti", "Ti", "Ti", "Ti", "Ti", "Ti", "C", "C", "C", "C", "C", "C", "C"], "cartesian_positions_angstrom": [[-6.004, -5.61, -13.916], [-3.436, -4.052, -13.901], [-0.895, -2.517, -13.886], [-3.443, -7.158, -13.888], [-5.994, -8.71, -13.88], [-3.431, -0.961, -13.872], [-3.45, -10.265, -13.863], [-4.292, -5.599, -12.672], [-4.27, -2.541, -12.638], [-6.822, -10.29, -12.588], [-4.31, -8.676, -12.57], [-1.719, -4.048, -12.574], [-1.728, -7.16, -12.573], [-1.737, -0.951, -12.546], [-2.556, -8.758, -11.503], [-2.57, -5.578, -11.505], [-5.1, -1.043, -11.485], [-5.101, -4.093, -11.466], [-5.13, -7.08, -11.444], [-2.577, -2.488, -11.404], [-5.133, -10.182, -11.338], [-2.56, -0.927, -9.605], [-2.562, -4.516, -9.607], [-5.105, -8.19, -9.596], [-6.361, -5.331, -9.548], [-2.558, -8.2, -9.54], [-6.386, -9.001, -9.5], [-3.86, -5.319, -9.498], [-1.263, -1.736, -9.483], [-5.117, -4.481, -9.483], [-3.828, -9.006, -9.49], [-5.112, -0.922, -9.487], [-3.849, -1.729, -9.468], [-6.387, -6.343, -8.341], [-2.554, -7.231, -8.328], [-3.838, -6.352, -8.326], [-2.56, -3.615, -8.323], [-5.115, -7.233, -8.316], [-5.108, -10.856, -8.276], [-1.29, -2.727, -8.286], [-6.388, -9.974, -8.285], [-3.837, -9.966, -8.284], [-3.831, -2.723, -8.284], [-5.113, -3.594, -8.264], [-2.562, -10.847, -8.274], [-2.558, -8.134, -7.025], [-5.112, -8.132, -7.03], [-2.559, -4.53, -7.043], [-1.276, -5.432, -7.026], [-2.551, -0.919, -7.011], [-5.112, -4.526, -7.01], [-3.837, -5.435, -7.018], [-6.391, -9.037, -7.004], [-1.28, -1.818, -6.996], [-3.833, -9.036, -7.004], [-5.108, -0.92, -6.996], [-3.822, -1.817, -6.993], [-2.557, -7.226, -5.746], [-5.112, -7.22, -5.741], [-2.554, -3.626, -5.741], [-5.108, -3.626, -5.732], [-2.549, -10.839, -5.732], [-5.105, -10.833, -5.741], [-6.396, -6.323, -5.753], [-1.276, -2.723, -5.742], [-3.831, -6.325, -5.75], [-3.832, -2.723, -5.741], [-6.383, -9.937, -5.742], [-3.828, -9.933, -5.741], [-1.278, -5.421, -4.469], [-2.552, -4.521, -4.466], [-3.831, -1.81, -4.47], [-3.828, -5.419, -4.47], [-3.83, -9.03, -4.465], [-1.278, -1.807, -4.469], [-5.105, -8.127, -4.466], [-6.381, -9.029, -4.471], [-2.558, -0.903, -4.474], [-5.108, -0.905, -4.465], [-2.552, -8.129, -4.472], [-5.111, -4.523, -4.462], [-1.278, -2.71, -3.194], [-3.832, -9.936, -3.194], [-3.832, -2.71, -3.194], [-6.387, -9.936, -3.194], [-6.387, -6.323, -3.194], [-3.832, -6.323, -3.194], [0.0, 0.0, -3.194], [-2.555, -7.227, -3.194], [-2.555, 0.0, -3.194], [-5.11, -7.227, -3.194], [-5.11, -3.613, -3.194], [-2.555, -3.613, -3.194], [-5.11, -0.903, -1.916], [-2.555, -8.13, -1.916], [-2.555, -0.903, -1.916], [-5.11, -8.13, -1.916], [-5.11, -4.517, -1.916], [-2.555, -4.517, -1.916], [-6.387, -9.033, -1.916], [-1.278, -5.42, -1.916], [-3.832, -9.033, -1.916], [-3.832, -5.42, -1.916], [-3.832, -1.807, -1.916], [-1.278, -1.807, -1.916], [-6.387, -9.936, -0.639], [-6.387, -6.323, -0.639], [-3.832, -9.936, -0.639], [-3.832, -6.323, -0.639], [-3.832, -2.71, -0.639], [-1.278, -2.71, -0.639], [-5.11, -7.227, -0.639], [-5.11, -3.613, -0.639], [-2.555, -7.227, -0.639], [-2.555, -3.613, -0.639], [-2.555, 0.0, -0.639], [0.0, 0.0, -0.639], [-5.11, -8.13, 0.639], [-5.11, -4.517, 0.639], [-2.555, -8.13, 0.639], [-2.555, -4.517, 0.639], [-2.555, -0.903, 0.639], [-5.11, -0.903, 0.639], [-3.832, -5.42, 0.639], [-3.832, -1.807, 0.639], [-1.278, -5.42, 0.639], [-1.278, -1.807, 0.639], [-3.832, -9.033, 0.639], [-6.387, -9.033, 0.639], [-3.832, -6.323, 1.916], [-3.832, -2.71, 1.916], [-6.387, -6.323, 1.916], [-1.278, -2.71, 1.916], [-3.832, -9.936, 1.916], [-6.387, -9.936, 1.916], [-2.555, -3.613, 1.916], [-2.555, 0.0, 1.916], [-5.11, -3.613, 1.916], [0.0, 0.0, 1.916], [-2.555, -7.227, 1.916], [-5.11, -7.227, 1.916], [-2.555, -4.517, 3.194], [-2.555, -0.903, 3.194], [-5.11, -4.517, 3.194], [-5.11, -0.903, 3.194], [-2.555, -8.13, 3.194], [-5.11, -8.13, 3.194], [-1.278, -1.807, 3.194], [-3.832, -9.033, 3.194], [-3.832, -1.807, 3.194], [-6.387, -9.033, 3.194], [-1.278, -5.42, 3.194], [-3.832, -5.42, 3.194], [-6.386, -9.936, 4.464], [-3.837, -2.712, 4.461], [-3.835, -6.324, 4.474], [-2.557, -10.836, 4.468], [-3.835, -9.931, 4.473], [-5.106, -10.837, 4.463], [-6.391, -6.324, 4.474], [-2.557, -3.61, 4.466], [-2.556, -7.226, 4.466], [-5.112, -7.227, 4.473], [-5.112, -3.612, 4.466], [-1.28, -2.714, 4.467], [-2.556, -8.129, 5.742], [-5.11, -8.125, 5.749], [-6.384, -9.034, 5.734], [-3.829, -1.811, 5.728], [-5.112, -0.912, 5.74], [-2.551, -0.908, 5.734], [-2.556, -4.506, 5.752], [-5.11, -4.514, 5.744], [-3.835, -9.028, 5.743], [-3.831, -5.411, 5.748], [-6.388, -5.409, 5.745], [-1.278, -1.815, 5.74], [-6.39, -9.952, 6.999], [-5.114, -7.217, 7.002], [-2.559, -10.848, 6.996], [-2.557, -7.223, 7.005], [-5.106, -10.847, 6.996], [-3.84, -2.703, 7.01], [-3.832, -9.949, 7.017], [-5.107, -3.623, 7.013], [-6.394, -6.316, 7.027], [-3.835, -6.321, 7.034], [-2.558, -3.608, 7.024], [-1.272, -2.713, 7.04], [-6.39, -9.033, 8.268], [-3.833, -1.783, 8.273], [-2.559, -8.15, 8.288], [-5.111, -8.156, 8.275], [-5.114, -0.908, 8.287], [-3.832, -9.045, 8.289], [-2.549, -0.912, 8.293], [-3.831, -5.418, 8.314], [-5.104, -4.533, 8.322], [-1.279, -5.406, 8.328], [-1.273, -1.802, 8.325], [-2.564, -4.53, 8.331], [-6.386, -9.944, 9.483], [-7.651, -10.754, 9.476], [-5.117, -7.193, 9.482], [-2.551, -7.176, 9.499], [-3.831, -2.664, 9.492], [-5.082, -3.51, 9.502], [-5.124, -10.763, 9.497], [-6.38, -6.374, 9.538], [-2.582, -3.514, 9.547], [-1.266, -2.695, 9.611], [-3.84, -6.375, 9.597], [-3.829, -9.948, 9.615], [-3.807, -8.336, 11.333], [-3.81, -5.227, 11.432], [-1.254, -0.639, 11.409], [-3.833, -2.226, 11.463], [-6.39, -10.04, 11.482], [-1.259, -3.735, 11.5], [-6.38, -6.918, 11.496], [-4.647, -9.942, 12.549], [-4.629, -6.827, 12.564], [-2.11, -2.2, 12.574], [-2.101, -5.316, 12.568], [-2.117, -8.443, 12.587], [-4.646, -3.744, 12.664], [-4.668, -0.689, 12.645], [-5.489, -8.417, 13.862], [-2.952, -9.951, 13.871], [-2.945, -6.861, 13.874], [-5.496, -5.31, 13.882], [-5.502, -2.204, 13.898], [-2.933, -0.668, 13.89], [-2.935, -3.761, 13.91], [-6.34, -9.954, 15.185], [-3.79, -8.409, 15.182], [-6.341, -6.864, 15.184], [-3.784, -2.211, 15.205], [-1.237, -0.663, 15.206], [-3.786, -5.315, 15.194], [-1.234, -3.765, 15.213], [-4.628, -9.95, 16.312], [-2.073, -8.407, 16.3], [-4.628, -6.863, 16.304], [-2.072, -2.212, 16.331], [-4.628, -0.658, 16.313], [-2.072, -5.318, 16.317], [-4.627, -3.765, 16.319], [-2.904, -0.654, 18.361], [-2.882, -9.942, 18.358], [-5.455, -8.406, 18.358], [-2.9, -3.774, 18.363], [-5.423, -2.211, 18.362], [-2.896, -6.87, 18.358], [-5.436, -5.328, 18.36], [-4.63, -9.951, 20.401], [-2.076, -8.403, 20.407], [-4.63, -6.858, 20.407], [-2.075, -2.21, 20.396], [-4.631, -0.659, 20.404], [-2.075, -5.309, 20.402], [-4.631, -3.761, 20.404], [-6.343, -9.954, 21.526], [-3.789, -8.406, 21.527], [-6.344, -6.857, 21.528], [-3.788, -2.213, 21.523], [-1.235, -0.664, 21.522], [-3.789, -5.31, 21.526], [-1.235, -3.761, 21.523], [-2.943, -0.663, 22.824], [-2.944, -9.954, 22.825], [-5.499, -8.404, 22.827], [-2.943, -3.759, 22.826], [-5.5, -2.212, 22.824], [-2.944, -6.855, 22.828], [-5.5, -5.307, 22.828], [-4.653, -9.955, 24.126], [-2.099, -8.406, 24.128], [-4.654, -6.858, 24.13], [-2.097, -2.211, 24.129], [-4.654, -0.662, 24.125], [-2.097, -5.308, 24.133], [-4.654, -3.76, 24.13], [-6.368, -9.952, 25.245], [-3.813, -8.407, 25.248], [-6.368, -6.857, 25.254], [-3.813, -2.206, 25.245], [-1.258, -0.66, 25.249], [-3.813, -5.307, 25.25], [-1.258, -3.756, 25.256], [-3.001, -0.652, 27.298], [-2.984, -9.959, 27.299], [-5.545, -8.422, 27.298], [-3.017, -3.752, 27.294], [-5.533, -2.198, 27.296], [-3.006, -6.875, 27.296], [-5.541, -5.316, 27.294], [-6.369, -9.958, 29.354], [-3.814, -8.414, 29.348], [-6.37, -6.867, 29.334], [-3.814, -2.207, 29.344], [-1.258, -0.66, 29.345], [-3.815, -5.313, 29.332], [-1.26, -3.759, 29.324], [-4.653, -9.959, 30.472], [-2.102, -8.414, 30.468], [-4.657, -6.864, 30.456], [-2.096, -2.212, 30.451], [-4.657, -0.664, 30.471], [-2.1, -5.313, 30.438], [-4.658, -3.76, 30.45]]}, "structure_relaxed_in_r2scan": {"lattice_angstrom": [[-5.11, 0.0, 0.0], [-2.555, -10.84, 0.0], [0.486, 0.252, 45.6]], "species": ["Ti", "Ti", "Ti", "Ti", "Ti", "Ti", "Ti", "C", "C", "C", "C", "C", "C", "C", "Ti", "Ti", "Ti", "Ti", "Ti", "Ti", "Ti", "N", "N", "N", "B", "N", "B", "B", "B", "N", "B", "N", "B", "N", "B", "N", "B", "B", "B", "N", "N", "N", "N", "B", "B", "N", "N", "N", "B", "N", "N", "B", "B", "B", "B", "N", "B", "B", "B", "B", "B", "B", "B", "N", "N", "N", "N", "N", "N", "B", "N", "B", "B", "B", "B", "N", "B", "N", "N", "N", "N", "N", "N", "N", "N", "N", "N", "B", "B", "B", "B", "B", "B", "N", "N", "N", "N", "N", "N", "B", "B", "B", "B", "B", "B", "N", "N", "N", "N", "N", "N", "B", "B", "B", "B", "B", "B", "N", "N", "N", "N", "N", "N", "B", "B", "B", "B", "B", "B", "N", "N", "N", "N", "N", "N", "B", "B", "B", "B", "B", "B", "N", "N", "N", "N", "N", "N", "B", "B", "B", "B", "B", "B", "N", "N", "N", "B", "N", "B", "N", "B", "B", "B", "B", "N", "N", "N", "B", "B", "N", "N", "N", "N", "B", "B", "B", "B", "N", "B", "B", "B", "B", "N", "N", "B", "N", "N", "B", "N", "B", "B", "N", "N", "N", "B", "N", "B", "N", "B", "B", "N", "N", "B", "B", "B", "N", "B", "B", "N", "B", "N", "N", "N", "Ti", "Ti", "Ti", "Ti", "Ti", "Ti", "Ti", "C", "C", "C", "C", "C", "C", "C", "Ti", "Ti", "Ti", "Ti", "Ti", "Ti", "Ti", "C", "C", "C", "C", "C", "C", "C", "Ti", "Ti", "Ti", "Ti", "Ti", "Ti", "Ti", "Si", "Si", "Si", "Si", "Si", "Si", "Si", "Ti", "Ti", "Ti", "Ti", "Ti", "Ti", "Ti", "C", "C", "C", "C", "C", "C", "C", "Ti", "Ti", "Ti", "Ti", "Ti", "Ti", "Ti", "C", "C", "C", "C", "C", "C", "C", "Ti", "Ti", "Ti", "Ti", "Ti", "Ti", "Ti", "Si", "Si", "Si", "Si", "Si", "Si", "Si", "Ti", "Ti", "Ti", "Ti", "Ti", "Ti", "Ti", "C", "C", "C", "C", "C", "C", "C"], "cartesian_positions_angstrom": [[-5.981, -5.563, -13.896], [-3.437, -4.016, -13.863], [-0.881, -2.472, -13.876], [-3.435, -7.111, -13.874], [-5.98, -8.663, -13.874], [-3.431, -0.921, -13.856], [-3.437, -10.219, -13.876], [-4.292, -5.543, -12.627], [-4.284, -2.487, -12.602], [-6.826, -10.241, -12.585], [-4.298, -8.642, -12.555], [-1.731, -4.013, -12.56], [-1.714, -7.12, -12.555], [-1.736, -0.915, -12.552], [-2.552, -8.712, -11.518], [-2.571, -5.561, -11.477], [-5.126, -0.969, -11.491], [-5.138, -4.047, -11.457], [-5.116, -7.048, -11.448], [-2.571, -2.44, -11.426], [-5.12, -10.163, -11.388], [-2.563, -0.936, -9.627], [-2.575, -4.531, -9.61], [-5.106, -8.176, -9.587], [-6.347, -5.329, -9.536], [-2.557, -8.166, -9.546], [-6.389, -8.973, -9.497], [-3.887, -5.353, -9.529], [-1.252, -1.743, -9.494], [-5.118, -4.476, -9.461], [-3.828, -8.987, -9.484], [-5.109, -0.913, -9.474], [-3.856, -1.717, -9.454], [-6.381, -6.34, -8.322], [-2.558, -7.219, -8.327], [-3.836, -6.335, -8.31], [-2.561, -3.611, -8.322], [-5.103, -7.229, -8.308], [-5.107, -10.84, -8.307], [-1.29, -2.71, -8.29], [-6.378, -9.953, -8.295], [-3.836, -9.954, -8.289], [-3.832, -2.712, -8.286], [-5.116, -3.587, -8.266], [-2.555, -10.822, -8.286], [-2.557, -8.132, -7.022], [-5.11, -8.134, -7.018], [-2.557, -4.522, -7.032], [-1.277, -5.421, -7.024], [-2.561, -0.896, -7.024], [-5.11, -4.522, -6.994], [-3.835, -5.423, -7.023], [-6.388, -9.03, -7.013], [-1.289, -1.8, -7.009], [-3.833, -9.032, -7.013], [-5.118, -0.9, -6.999], [-3.836, -1.797, -7.004], [-2.548, -7.227, -5.751], [-5.104, -7.228, -5.744], [-2.558, -3.614, -5.749], [-5.109, -3.619, -5.738], [-2.561, -10.843, -5.735], [-5.115, -10.835, -5.741], [-6.38, -6.328, -5.742], [-1.277, -2.714, -5.742], [-3.826, -6.329, -5.745], [-3.834, -2.71, -5.74], [-6.396, -9.94, -5.741], [-3.836, -9.935, -5.738], [-1.277, -5.418, -4.468], [-2.551, -4.516, -4.47], [-3.827, -1.807, -4.467], [-3.828, -5.419, -4.472], [-3.835, -9.032, -4.466], [-1.274, -1.807, -4.469], [-5.112, -8.132, -4.466], [-6.39, -9.032, -4.47], [-2.551, -0.905, -4.467], [-5.105, -0.907, -4.462], [-2.558, -8.129, -4.471], [-5.108, -4.519, -4.464], [-1.278, -2.71, -3.194], [-3.832, -9.936, -3.194], [-3.832, -2.71, -3.194], [-6.387, -9.936, -3.194], [-6.387, -6.323, -3.194], [-3.832, -6.323, -3.194], [0.0, 0.0, -3.194], [-2.555, -7.227, -3.194], [-2.555, 0.0, -3.194], [-5.11, -7.227, -3.194], [-5.11, -3.613, -3.194], [-2.555, -3.613, -3.194], [-5.11, -0.903, -1.916], [-2.555, -8.13, -1.916], [-2.555, -0.903, -1.916], [-5.11, -8.13, -1.916], [-5.11, -4.517, -1.916], [-2.555, -4.517, -1.916], [-6.387, -9.033, -1.916], [-1.278, -5.42, -1.916], [-3.832, -9.033, -1.916], [-3.832, -5.42, -1.916], [-3.832, -1.807, -1.916], [-1.278, -1.807, -1.916], [-6.387, -9.936, -0.639], [-6.387, -6.323, -0.639], [-3.832, -9.936, -0.639], [-3.832, -6.323, -0.639], [-3.832, -2.71, -0.639], [-1.278, -2.71, -0.639], [-5.11, -7.227, -0.639], [-5.11, -3.613, -0.639], [-2.555, -7.227, -0.639], [-2.555, -3.613, -0.639], [-2.555, 0.0, -0.639], [0.0, 0.0, -0.639], [-5.11, -8.13, 0.639], [-5.11, -4.517, 0.639], [-2.555, -8.13, 0.639], [-2.555, -4.517, 0.639], [-2.555, -0.903, 0.639], [-5.11, -0.903, 0.639], [-3.832, -5.42, 0.639], [-3.832, -1.807, 0.639], [-1.278, -5.42, 0.639], [-1.278, -1.807, 0.639], [-3.832, -9.033, 0.639], [-6.387, -9.033, 0.639], [-3.832, -6.323, 1.916], [-3.832, -2.71, 1.916], [-6.387, -6.323, 1.916], [-1.278, -2.71, 1.916], [-3.832, -9.936, 1.916], [-6.387, -9.936, 1.916], [-2.555, -3.613, 1.916], [-2.555, 0.0, 1.916], [-5.11, -3.613, 1.916], [0.0, 0.0, 1.916], [-2.555, -7.227, 1.916], [-5.11, -7.227, 1.916], [-2.555, -4.517, 3.194], [-2.555, -0.903, 3.194], [-5.11, -4.517, 3.194], [-5.11, -0.903, 3.194], [-2.555, -8.13, 3.194], [-5.11, -8.13, 3.194], [-1.278, -1.807, 3.194], [-3.832, -9.033, 3.194], [-3.832, -1.807, 3.194], [-6.387, -9.033, 3.194], [-1.278, -5.42, 3.194], [-3.832, -5.42, 3.194], [-6.387, -9.944, 4.461], [-3.828, -2.711, 4.469], [-3.828, -6.323, 4.466], [-2.557, -10.843, 4.469], [-3.831, -9.938, 4.469], [-5.106, -10.846, 4.475], [-6.386, -6.32, 4.469], [-2.549, -3.614, 4.473], [-2.551, -7.223, 4.47], [-5.108, -7.218, 4.464], [-5.107, -3.615, 4.472], [-1.272, -2.711, 4.472], [-2.549, -8.136, 5.738], [-5.113, -8.127, 5.734], [-6.383, -9.04, 5.735], [-3.834, -1.813, 5.747], [-5.11, -0.906, 5.742], [-2.551, -0.915, 5.749], [-2.55, -4.524, 5.75], [-5.102, -4.527, 5.746], [-3.834, -9.026, 5.743], [-3.824, -5.427, 5.748], [-6.384, -5.425, 5.752], [-1.273, -1.816, 5.757], [-6.38, -9.937, 7.0], [-5.105, -7.222, 7.011], [-2.554, -10.834, 7.01], [-2.549, -7.235, 7.017], [-5.1, -10.838, 7.014], [-3.829, -2.715, 7.006], [-3.83, -9.931, 7.024], [-5.105, -3.621, 7.028], [-6.388, -6.327, 7.026], [-3.82, -6.333, 7.023], [-2.56, -3.62, 7.03], [-1.28, -2.726, 7.04], [-6.384, -9.02, 8.285], [-3.83, -1.783, 8.278], [-2.56, -8.152, 8.304], [-5.104, -8.148, 8.288], [-5.116, -0.91, 8.293], [-3.832, -9.036, 8.311], [-2.543, -0.911, 8.294], [-3.83, -5.431, 8.314], [-5.098, -4.537, 8.319], [-1.268, -5.419, 8.336], [-1.273, -1.813, 8.329], [-2.553, -4.54, 8.327], [-6.385, -9.947, 9.477], [-7.64, -10.753, 9.459], [-5.115, -7.188, 9.489], [-2.549, -7.172, 9.5], [-3.828, -2.676, 9.471], [-5.058, -3.552, 9.536], [-5.136, -10.784, 9.499], [-6.384, -6.366, 9.553], [-2.598, -3.53, 9.548], [-1.259, -2.731, 9.617], [-3.835, -6.383, 9.604], [-3.826, -9.974, 9.63], [-3.819, -8.34, 11.396], [-3.823, -5.227, 11.462], [-1.258, -0.62, 11.437], [-3.801, -2.23, 11.468], [-6.368, -9.987, 11.498], [-1.261, -3.742, 11.49], [-6.386, -6.89, 11.53], [-4.649, -9.935, 12.561], [-4.642, -6.824, 12.568], [-2.098, -2.194, 12.573], [-2.114, -5.301, 12.57], [-2.113, -8.42, 12.596], [-4.646, -3.724, 12.64], [-4.653, -0.666, 12.612], [-5.501, -8.401, 13.886], [-2.953, -9.942, 13.868], [-2.958, -6.845, 13.887], [-5.503, -5.293, 13.89], [-5.502, -2.197, 13.878], [-2.947, -0.653, 13.89], [-2.957, -3.744, 13.912], [-6.353, -9.948, 15.169], [-3.799, -8.398, 15.162], [-6.353, -6.854, 15.167], [-3.796, -2.199, 15.181], [-1.246, -0.654, 15.177], [-3.796, -5.297, 15.175], [-1.243, -3.752, 15.184], [-4.639, -9.945, 16.287], [-2.085, -8.404, 16.296], [-4.64, -6.854, 16.292], [-2.084, -2.204, 16.296], [-4.64, -0.654, 16.303], [-2.085, -5.308, 16.296], [-4.64, -3.752, 16.316], [-2.883, -0.651, 18.35], [-2.924, -9.947, 18.348], [-5.448, -8.407, 18.344], [-2.886, -3.759, 18.349], [-5.479, -2.195, 18.35], [-2.914, -6.864, 18.346], [-5.465, -5.312, 18.347], [-4.638, -9.955, 20.414], [-2.081, -8.41, 20.404], [-4.638, -6.859, 20.408], [-2.084, -2.212, 20.411], [-4.635, -0.663, 20.401], [-2.084, -5.315, 20.407], [-4.636, -3.761, 20.399], [-6.352, -9.956, 21.524], [-3.795, -8.407, 21.524], [-6.351, -6.861, 21.524], [-3.797, -2.213, 21.522], [-1.239, -0.664, 21.523], [-3.796, -5.31, 21.522], [-1.239, -3.764, 21.52], [-2.948, -0.666, 22.813], [-2.944, -9.957, 22.814], [-5.501, -8.409, 22.814], [-2.949, -3.762, 22.809], [-5.5, -2.213, 22.809], [-2.946, -6.86, 22.813], [-5.501, -5.311, 22.811], [-4.654, -9.956, 24.102], [-2.098, -8.411, 24.102], [-4.651, -6.859, 24.102], [-2.1, -2.214, 24.1], [-4.652, -0.668, 24.1], [-2.099, -5.313, 24.102], [-4.65, -3.764, 24.1], [-6.366, -9.961, 25.222], [-3.809, -8.408, 25.219], [-6.364, -6.864, 25.215], [-3.814, -2.215, 25.222], [-1.254, -0.664, 25.211], [-3.812, -5.311, 25.224], [-1.255, -3.762, 25.207], [-2.969, -0.674, 27.273], [-2.999, -9.959, 27.277], [-5.546, -8.421, 27.277], [-2.961, -3.76, 27.27], [-5.574, -2.212, 27.27], [-2.97, -6.867, 27.274], [-5.575, -5.309, 27.271], [-6.366, -9.966, 29.321], [-3.81, -8.415, 29.325], [-6.366, -6.87, 29.325], [-3.81, -2.217, 29.314], [-1.257, -0.667, 29.33], [-3.811, -5.314, 29.301], [-1.257, -3.766, 29.325], [-4.652, -9.961, 30.454], [-2.098, -8.417, 30.449], [-4.654, -6.86, 30.442], [-2.096, -2.217, 30.44], [-4.653, -0.674, 30.447], [-2.098, -5.316, 30.434], [-4.654, -3.764, 30.436]]}}], "notes_on_the_results": {"notes": ["the search could add or remove atoms at the chemical potentials given, as if from a reservoir, and the interface energy includes what that gained; had the two crystals been their only source, with pure elements left over, the same cells would give 3.18 J/m², or less if those elements reacted in turn"]}, "run_times": ["structure search with the learned potential PET-MAD, 2 runs (183 to 311 atoms): 1,125 to 1,595 s each on 16 vCPUs (AMD EPYC).", "r²SCAN relaxation in our DFT code (311 atoms): 806 s on 16 vCPUs (AMD EPYC).", "r²SCAN single point in our DFT code (311 atoms): 1,242 s on 60 vCPUs (AMD EPYC)."]}